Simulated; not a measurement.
{"formula": "ZnRu2O6", "space_group": "P4_2/mnm", "property": "Mössbauer parameters", "of": {"nucleus": "99Ru"}, "method": {"name": "r²SCAN", "program": "dft", "known_error": "In our tests its isomer shifts missed 11 measured ones by 0.06 mm/s on average, of a range of 1.9."}, "notes": ["The parameters are for atoms at rest. Velocities are for the γ ray of 89.4 keV. The coupling is eQVzz, for the excited level's tabulated quadrupole moment Q of +231 mb (Stone, IAEA, INDC(NDS)-0833, 2021).", "The hyperfine field rests on the calculated magnetic order, leaves out its orbital and dipolar parts, which can be as large, and isn't given as a value. In our tests on two oxides, with parallel spins, it was 0.9 and 2.9 times the measured one.", "The isomer shift is against Ru metal, from the density at the nucleus by a straight line that is fitted to the measured shifts of 11 sites. Four of those are complex ions, which we calculated in salts of our own choice. We haven't compared this nucleus's calculated couplings with measured ones.", "The gradients are those of the magnetic state, whose order, uneven filling of the orbitals or slight distortion can give a site a gradient or an asymmetry that the structure's symmetry forbids.", "The gradient at Ru depends on how its open d shell is filled, which spin–orbit coupling, left out here, can change. In our tests on four salts of Fe with nearly degenerate d orbitals, the splittings were mostly 1.6 to 3 times too large.", "Where the asymmetry is near 1, the signs and Vzz's axis say little.", "The remaining notes are on the crystal's structure and ground state.", "r²SCAN can choose the wrong magnetic order, or give one to a crystal that really has none."], "caution": "The crystal's structure or ground state is in some doubt; see the notes after the results.", "structure": {"cell": {"a": 4.592, "c": 9.074}, "sites": [["Zn", "2a", 0, 0, 0], ["Ru", "4e", 0, 0, 0.3296], ["O", "4f", 0.3165, 0.3165, 0], ["O", "8j", 0.2983, 0.2983, 0.3247]], "relaxed_in": "r²SCAN", "starting_structure": "a guess, made by putting other elements into another crystal's structure, and relaxing or resizing it with learned potentials"}, "values": {"sites": {"Ru": {"isomer_shift_mm_per_s": 0.04, "quadrupole_coupling_mm_per_s": -0.22, "Vzz_1e21_V_per_m2": -2.81, "asymmetry": 0.97, "Vzz_axis": "along c", "contact_hyperfine_field_T": null}}}, "ground_state": {"method": "r²SCAN", "program": "dft", "energy_above_hull_meV_per_atom": 0, "magnetic_order": "antiferromagnetic"}, "notes_on_the_results": {"notes": ["At Ru the calculation gives a contact hyperfine field of size 45.1 T.", "By Löwdin's projections, Ru's d orbitals hold 5.98 electrons, and dxy + dx²−y² − (dxz + dyz)/2 − dz² is +0.03, with z along the axis of Vzz. These counts move charge from anions to cations, so they compare only between sites with like neighbours, and to about 0.03 electron. A positive imbalance makes Vzz more positive, but uneven p orbitals, which aren't counted, often outweigh it.", "The remaining notes are on the crystal's structure and ground state.", "Without a U, the gap in r²SCAN of a compound with moments on an open d shell can be several times too narrow.", "The ground state leaves out spin–orbit coupling, which is strong on Ru, and can change or remove the moments, and with them the order and any gap."]}, "run_times": {"this_property": ["r²SCAN single point with electric field gradients (18 atoms, 192 k-points, spin-polarised): 56 s on 4 vCPUs (AMD EPYC).", "r²SCAN single point (18 atoms, 192 k-points, spin-polarised): 65 s on 4 vCPUs (AMD EPYC).", "Together these used 8.1 vCPU-minutes."]}}